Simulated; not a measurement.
{"formula": "Zn2Ti3O8", "space_group": "P4_332", "property": "point defect", "of": {"defect": "interstitial H"}, "method": {"name": "HSE06 supercell at one k-point, with the atoms held where r²SCAN left them after a search in PBEsol, and corrected for its size", "program": "VASP 6.6.1, with our DFT code for the band gap and the permittivities, and pydefect 0.10.1 for the correction", "known_error": "This sort of defect wasn't checked systematically, but donors' levels deeper than 0.1 eV were 0.3 eV from measured ones on average, and anion vacancies' 0.5 eV."}, "notes": ["Charges from +1 to −1 were calculated, in a supercell of 104 atoms whose images lie 11.8 Å apart. There, at one mean-value k-point, away from Γ, VASP relaxed twelve defect structures with PBEsol, and then, with r²SCAN, the best at each charge that the defect held. A relaxation stops, often at its first step in the second functional, once it is predicted to gain under 4 meV more in the first or 8 meV in the second, and that gain is counted. One that runs out of steps may have up to 50 meV left. The size correction (after Kumagai and Oba) uses a static permittivity of 23.", "Only its likeliest places were calculated, so a lower one may have been missed. Only the nearest neighbours are listed, so longer bonds may be left out.", "In such a compound of Ti, HSE06's gap may be too wide as well as too narrow, and the levels' depths err with it.", "The remaining notes are on the crystal's structure and ground state.", "In a wide-gap oxide of Ti, V, Nb, Ta, Mo or W, the gap in r²SCAN is typically 0 to 15% below the measured edge of absorption, by our tests."], "caution": "The crystal's structure or ground state is in some doubt; see the notes after the results.", "values": {"host_band_gap_eV": 4.42, "stable_charges": [1, 0], "further_charges_may_be_stable": true, "transition_levels": [{"charges": "+1/0", "above_valence_band_eV": 3.86, "below_conduction_band_eV": 0.56}]}, "structure": {"cell": {"a": 8.375}, "sites": [["Zn", "8c", 0.2565, 0.2565, 0.2565], ["Ti", "12d", 0.125, 0.3628, 0.8872], ["O", "8c", 0.3916, 0.3916, 0.3916], ["O", "24e", 0.1071, 0.1397, 0.3911]], "relaxed_in": "r²SCAN", "starting_structure": "a calculated one from the Open Quantum Materials Database"}, "ground_state": {"method": "r²SCAN", "program": "our DFT code", "energy_above_hull_meV_per_atom": 0, "magnetic_order": "none"}, "notes_on_the_results": {"notes": ["VASP then ran HSE06 on two of the defect's structures and on the perfect cell, with the atoms held. Those are the states that were stable in r²SCAN or might become so, and the hybrid hasn't tested any other charge. The valence-band top is the perfect cell's highest level, moved by r²SCAN's step from its k-point to the true top, and the gap of 4.4 eV is HSE06's by our DFT code.", "As the Fermi level rises through the gap, the defect's charge goes from +1 to 0. (+1/0) lies 3.86 eV above the valence-band top and 0.56 eV below the conduction-band bottom. No negative state was found to be stable in the gap (but no starting structure put a second electron into the first one's distortion).", "Counting from the valence-band top, the study from r²SCAN's energies, in the same gap, has (+1/0) at 3.86 eV. That study's energy at a charge of 0 isn't plain r²SCAN's, whose self-interaction tends to spread a carrier. The trapped electron's energy is taken from its orbital, as calculated in the same structure without that carrier.", "At a charge of +1, it has 1 O at 0.98 Å. At a charge of 0, with one unpaired electron and 81% of the atoms' spin on one Ti, it has 1 O at 0.98 Å.", "With self-interaction taken out, the study in r²SCAN traps an electron 0.56 eV from the conduction-band bottom, at a charge of 0. Methods can differ by half an eV or more on such a carrier, even on one structure.", "The remaining notes are on the crystal's structure and ground state.", "Learned potentials relaxed some other structures of this formula and put them higher, and DFT didn't calculate them, so one may still be lower."]}, "run_times": {"this_property": ["Our DFT code, r²SCAN single point (52 atoms, 3×3×3 k-mesh): 46 s on 4 vCPUs (Intel Xeon Platinum 8259CL).", "Our DFT code, HSE06 single point with band energies (52 atoms, 3×3×3 k-mesh, bands at 1 k-point): 3.3 min on 32 vCPUs (AMD EPYC).", "Our DFT code, r²SCAN single point with band energies (52 atoms, 32 k-points, bands at 4 k-points): 13 s on 16 vCPUs (AMD EPYC).", "Our DFT code, r²SCAN DFPT Γ-point phonons, permittivity and Born charges with their ground state (52 atoms, 3×3×3 k-mesh, further k-points of its own for the field's response): 6.8 min on 4 vCPUs (AMD EPYC 9R45).", "pydefect, finite-size charge corrections, 21 runs: 2 to 3 s each on 4 vCPUs (AMD EPYC), summing to 53 s.", "Its runs, timed or not, include those on the perfect crystal, and the semilocal search for the defect's structures."]}}